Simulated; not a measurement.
{"formula": "Hg4Te3S", "space_group": "R3m", "property": "electric field gradients and quadrupole couplings", "method": {"name": "r²SCAN+rVV10", "program": "dft", "known_error": "These runs use's own PAW data, which differ from the ground state's."}, "notes": ["The gradients are for atoms at rest. Vzz is the tensor's principal value of largest size. A coupling is the size of eQVzz/h, for the isotope's tabulated quadrupole moment Q (Stone, IAEA, INDC(NDS)-0833, 2021). A site's number counts its element's sites in the structure's order.", "Spin–orbit coupling is left out, which can move the gradients at and beside Hg and Te. In our tests it moved some heavy elements' by next to nothing, and Bi's in Bi₂Se₃ by over half.", "At Te1, Te2, Te3 and S, a coarser mesh of k-points may change the gradient by up to a quarter, or by 0.04 × 10²¹ V/m² where it is small."], "caution": "The crystal's structure or ground state is in some doubt; see the notes after the results.", "values": {"sites": {"Hg1": {"Vzz_1e21_V_per_m2": 0.77, "asymmetry": 0.0, "Vzz_axis": "along c (towards a neighbouring Te)", "isotope": "201Hg", "quadrupole_coupling_size_MHz": 7.22, "highest_NQR_line_MHz": 3.61}, "Hg2": {"Vzz_1e21_V_per_m2": 0.38, "asymmetry": 0.0, "Vzz_axis": "along c (towards a neighbouring Te)", "isotope": "201Hg", "quadrupole_coupling_size_MHz": 3.56, "highest_NQR_line_MHz": 1.78}, "Hg3": {"Vzz_1e21_V_per_m2": -1.37, "asymmetry": 0.0, "Vzz_axis": "along c (towards a neighbouring Te)", "isotope": "201Hg", "quadrupole_coupling_size_MHz": 12.9, "highest_NQR_line_MHz": 6.43}, "Hg4": {"Vzz_1e21_V_per_m2": -6.04, "asymmetry": 0.0, "Vzz_axis": "along c (towards a neighbouring S)", "isotope": "201Hg", "quadrupole_coupling_size_MHz": 56.5, "highest_NQR_line_MHz": 28.3}, "Te1": {"Vzz_1e21_V_per_m2": 7.11, "asymmetry": 0.0}, "Te2": {"Vzz_1e21_V_per_m2": 7.13, "asymmetry": 0.0}, "Te3": {"Vzz_1e21_V_per_m2": 6.41, "asymmetry": 0.0}, "S": {"Vzz_1e21_V_per_m2": -3.23, "asymmetry": 0.0, "isotope": "33S", "quadrupole_coupling_size_MHz": 5.42, "highest_NQR_line_MHz": 2.71}}}, "structure": {"cell": {"a": 4.507, "c": 44.152}, "sites": [["Hg", "3a", 0, 0, 0], ["Hg", "3a", 0, 0, 0.2458], ["Hg", "3a", 0, 0, 0.492], ["Hg", "3a", 0, 0, 0.7386], ["Te", "3a", 0, 0, 0.1824], ["Te", "3a", 0, 0, 0.4287], ["Te", "3a", 0, 0, 0.9359], ["S", "3a", 0, 0, 0.6809]], "relaxed_in": "r²SCAN+rVV10", "starting_structure": "a calculated one from the Alexandria database"}, "ground_state": {"method": "r²SCAN+rVV10", "program": "dft", "energy_above_hull_meV_per_atom": 41, "magnetic_order": "none"}, "notes_on_the_results": {"notes": ["We haven't compared a gradient at Hg1, Hg2, Hg3 and Hg4 with measurement, so the known error doesn't cover it.", "The remaining notes are on the crystal's structure and ground state.", "The ground state's bands, in r²SCAN+rVV10, touch or overlap only slightly, and that functional can close a real gap."]}, "run_times": {"this_property": ["r²SCAN+rVV10 single point with electric field gradients (8 atoms, 1,682 k-points): 3.4 min on 4 vCPUs (Intel Xeon).", "r²SCAN+rVV10 single point with electric field gradients on a coarser k-mesh as a check (8 atoms, 784 k-points): 60 s on 4 vCPUs (Intel Xeon).", "Together these used 18 vCPU-minutes."]}}